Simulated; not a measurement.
{"material": "amorphous Hf₅₉Al₃₄Ti₇ oxide", "nominal_atomic_percent": {"Al": 12.01, "Hf": 20.85, "O": 64.66, "Ti": 2.47}, "how_its_cells_were_made": "The learned potential PET-MAD-S 1.6 cooled 6 melts of about 100 atoms (starting temperature 4100 to 4400 K) at 90 to 98 K/ps, with its pressure corrected to DFT's, to 45% of their starting temperature, and then to 300 K in a few ps. VASP, in r²SCAN+rVV10 without spin, then relaxed each glass's atoms and volume at 0 K. Springs kept the hot anions from pairing. So fast a quench leaves more disorder than a real glass has, and the composition may really crystallise or unmix.", "cell": "Number 1 of 6. One cell's values scatter about the glass's.", "atoms_in_the_cell": {"Al": 12, "Hf": 21, "O": 64, "Ti": 2}, "structure": {"method": "A learned potential's quench, last relaxed in r²SCAN+rVV10 by our DFT code.", "cubic_cell_side_angstrom": 10.58, "positions_angstrom": {"Al": [[3.9, 5.88, 1.87], [2.61, 7.93, 9.89], [3.99, 1.58, 1.63], [4.73, 1.4, 6.92], [6.44, 6.17, 6.72], [7.12, 5.24, 0.98], [1.84, 0.02, 10.54], [1.21, 10.3, 7.88], [9.54, 9.48, 6.03], [8.45, 7.01, 4.64], [8.64, 10.19, 8.97], [2.41, 8.98, 2.42]], "Hf": [[5.85, 1.66, 4.23], [4.83, 6.36, 9.19], [1.93, 3.1, 2.99], [6.11, 5.31, 3.79], [2.71, 3.2, 9.52], [4.7, 10.52, 9.38], [0.62, 3.62, 6.7], [10.32, 1.88, 9.91], [1.35, 7.06, 7.28], [8.39, 1.95, 6.51], [5.9, 8.79, 3.22], [10.07, 0.15, 2.76], [10.29, 4.78, 0.78], [5.9, 3.27, 8.83], [9.1, 3.12, 3.46], [6.43, 9.44, 6.63], [10.17, 7.91, 0.31], [6.75, 8.43, 10.31], [3.7, 4.26, 5.84], [2.55, 0.08, 4.85], [7.33, 1.99, 0.86]], "O": [[2.24, 7.51, 3.37], [8.68, 8.54, 9.67], [1.34, 10.01, 3.34], [5.34, 8.37, 5.28], [0.37, 8.85, 6.93], [6.35, 6.53, 10.57], [2.99, 2.94, 1.04], [10.14, 6.73, 4.26], [6.45, 1.03, 6.41], [0.54, 0.8, 0.92], [7.62, 2.9, 7.94], [10.45, 10.43, 9.07], [5.49, 5.07, 1.84], [6.15, 5.19, 8.12], [1.98, 3.48, 5.0], [10.15, 2.35, 7.84], [4.65, 6.85, 3.26], [4.99, 5.89, 5.66], [2.75, 8.81, 5.67], [3.05, 1.46, 3.13], [6.55, 10.35, 4.21], [6.19, 7.63, 7.72], [9.62, 9.06, 1.76], [2.59, 5.06, 2.76], [3.41, 6.63, 0.36], [7.55, 5.69, 5.43], [6.97, 3.78, 10.57], [6.73, 9.94, 8.87], [9.62, 0.01, 4.72], [1.78, 8.88, 0.76], [5.66, 1.77, 2.2], [6.48, 9.38, 1.37], [8.6, 10.48, 7.19], [4.88, 3.71, 4.2], [2.48, 3.85, 7.56], [7.47, 2.69, 4.73], [4.64, 10.21, 7.38], [8.24, 8.33, 5.78], [4.7, 8.5, 9.85], [8.49, 0.95, 10.13], [2.5, 6.15, 5.71], [9.73, 3.21, 5.4], [4.15, 1.22, 5.3], [0.9, 7.4, 9.35], [5.86, 1.48, 10.17], [0.2, 5.49, 7.14], [8.39, 1.41, 2.55], [3.12, 6.99, 8.3], [1.6, 0.69, 6.46], [8.85, 6.09, 0.46], [0.82, 3.88, 9.97], [0.59, 6.55, 1.5], [7.79, 4.52, 2.61], [2.46, 9.64, 9.03], [9.31, 3.06, 0.8], [3.95, 9.44, 3.14], [7.24, 7.2, 3.34], [3.53, 0.3, 0.53], [0.27, 2.03, 3.25], [4.32, 4.42, 9.62], [5.04, 3.2, 6.84], [0.12, 4.42, 2.75], [1.71, 1.44, 9.36], [4.13, 1.84, 8.58]], "Ti": [[0.97, 6.2, 3.26], [3.67, 7.45, 4.92]]}}, "density": {"method": "The volume that VASP's r²SCAN+rVV10 gave after the learned potential's quench.", "known_error": "It was 4% from the measured density (root mean square) in 45 oxide glasses and dense films.", "g_per_cm3": 7.28}, "thermal_conductivity": {"method": "Calculated by the harmonic theory of Allen and Feldman, in r²SCAN+rVV10 without spin, by our plane-wave PAW DFT code. That relaxed the cell's atoms again at its volume, to 0.003 eV/Å, and found its force constants by perturbation theory, at 500 eV and Γ. They were interpolated to 4×4×4 wavevectors, with the long-ranged forces of the Born charges. A mode's diffusivity sums its couplings to the others by the heat flux, and we gave that sum's delta function a Gaussian's standard deviation of 1.3 meV, which is four spacings of the lower half of the modes. The modes have Bose–Einstein statistics, and the structure is frozen at every temperature. Anharmonicity, the long free paths of sound waves, any electrons' heat and a film's interfaces are left out.", "known_error": "It usually reads low, and it failed its check on films. For about 55 bulk oxide glasses at room temperature, it gave a median 0.8 of the measured value, and 0.65 to 1.1 for eight in ten. About a quarter of those were measured as diffusivities, which we multiplied by our own heat capacities. For 19 oxide and nitride films the median was 0.8 too, but that range was 0.5 to 1.6, and it predicted the changes between one laboratory's films no better than assuming none. In–Zn and In–Ga–Zn oxides read 0.45 to 0.75, and no oxide of Hf or Zr could be checked. Other temperatures are nearly unchecked, and the cold values can be much lower still, as Si₃N₄'s was at 100 K.", "cautions": ["Some of these results are doubtful; see the notes after them."], "at_300_k_w_per_m_k": 0.855, "along_x_y_and_z_at_300_k_w_per_m_k": [0.89, 0.81, 0.865], "by_temperature_w_per_m_k": {"100 K": 0.389, "150 K": 0.554, "200 K": 0.684, "250 K": 0.782, "300 K": 0.855, "400 K": 0.95, "500 K": 1.0, "600 K": 1.04}, "notes_on_the_results": {"cautions": ["In this cell, some interpolated modes away from Γ are imaginary, and are left out."]}}, "dielectric_response": {"method": "Perturbation theory in r²SCAN+rVV10 by our DFT code, on a shifted 2×2×2 mesh, with the ions' part from the harmonic modes at Γ. One soft mode can dominate that part in a cell.", "known_error": "These weren't themselves checked against measurements. In 356 oxide cells both constants were a median 2% above those of a method in VASP, whose static constant erred by about 25% against measured oxides. That one was 1.6 to 1.8 times too high for five of nine films with much La or Zr, and only 0.4 to 0.6 of the four highest measured constants, those of Nb₂O₅, SrTa₂O₆, LaLuO₃ and a bismuth borate.", "electronic_dielectric_constant": 3.93, "static_dielectric_constant": 15.7, "mean_born_charges_e": {"Al": 2.95, "Hf": 4.9, "O": -2.3, "Ti": 4.54}}, "run_times": ["r²SCAN+rVV10 relaxation, perturbation theory with a field and Allen–Feldman sums in our DFT code (99 atoms): 747 s on 16 vCPUs (AMD EPYC)."]}